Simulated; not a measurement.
{"subject": "A step of wet etching: the Ge–Sn bond of Ge(OH)₃–SnH₃, attacked in water by HF₂⁻, with 3 further water molecules", "context": "The cluster is a free molecule that stands for one site of GeSn, with no lattice to hold it. The etchant is met in buffered and dilute HF. Clusters and etchants are crossed systematically, so this needn't be a workable etch, and one step's rate isn't a film's etch rate.", "cluster_smiles": "[OH][Ge:1]([OH])([OH])[SnH3:2]", "etchant_smiles": "[F-:3].F", "numbered_atoms": "1 is the centre, 2 leaves it, and 3 or an atom like it attacks. Protons on N, O, S and halogens are free to move, so the names are of the starting forms.", "total_charge": -1, "method": {"search": "A learned potential (OrbMol-v2), with a correction for the solvent that we fitted to DFT, searched at random for the complexes, intermediates and saddles, with protons passing directly or by way of the other molecules. It kept only paths on which the named etchant breaks the named bond, though a water may bind the centre too, and which leave the cluster's other bonds whole. So an attack by another of the molecules, on another bond or on a capping group may be faster. Most of that search ran on a quicker network that we taught to copy the potential, which then refined the lowest. All structures are closed shells, so no path by way of radicals, or of the solid's own electrons and holes, was searched.", "structures_and_vibrations": "B3LYP-D4 in PySCF, in a C-PCM continuum of water with SMD's radii (but at least 2 Å for metals), then converged the lowest candidates, followed each saddle downhill to both its ends by relaxations in short steps, and gave the vibrations, by differences of its forces. Its basis is def2-SVP on H to F, and def2-TZVP on heavier atoms without the main groups' f functions, with diffuse functions on N, chalcogens and halogens. Every structure, vibration and energy here is from DFT or beyond. ", "energies": "Final energies are single points by PySCF, in the def2-TZVPD basis with density fitting, in SMD's continuum of water at 25 °C, with SMD18's radii for Br and I and at least 2 Å for each metal. Elements past Kr have def2's scalar-relativistic core potentials, and there is no other relativity, no spin–orbit coupling and no counterpoise correction. The second continuum is C-PCM, with 1.2 times the van der Waals radii (1.32 Å for H, and at least 2.4 Å for metals) and no surface tensions. The values in a vacuum are on the same structures. There most ions with two or more negative charges don't bind their last electrons, which only the basis holds in. CCSD(T) is a composite estimate of its basis limit in a vacuum, with ωB97M-V's solvation energy added: Hartree–Fock in quadruple zeta, MP2's correlation extrapolated from triple and quadruple zeta (both by PySCF), and Psi4's DLPNO-CCSD(T) less its local MP2 in triple zeta, with its normal cut-offs, but for a tight one on pairs and looser ones on triples. The bases are jun-cc-pV(n+d)Z for H, B to F and Al to Cl, cc-pwCVnZ for the d block, and aug-cc-pwCVnZ less its highest diffuse shell for the heavier p block, with core potentials from Cu on. The d block's outer cores and the heavier p block's d shells are correlated, and other cores are frozen. On 14 small reactions of ours, the local approximation was 0.014 eV (0.6% of their mean size) from canonical CCSD(T) on average, and at most 0.04 eV (3%), and bound every complex a little too weakly.", "charges_and_bond_orders": "Charges, Wiberg's bond orders (both in intrinsic atomic orbitals) and frontier levels are ωB97M-V's in SMD. Atoms are numbered by their lines in that point's own structure, and angles are in degrees.", "free_energies": "A free energy adds to each method's energy the zero-point and thermal terms of a rigid rotor and harmonic oscillator, with Grimme's free-rotor entropy for soft modes, at 1 mol/L. Each state is the lowest arrangement that was found for it, with no symmetry number or entropy of conformers, so values are for one bond. Changes of conformer and of hydrogen bonds, the moves of protons away from an intermediate's centre or within the reactants' and products' complexes, and a metal's uptake of water are all taken to be fast.", "barriers_and_rates": "The barrier is the largest rise in free energy along the path, from the separate reactants, their complex, or any intermediate that is reached before that rise's top. B3LYP-D4, with estimated thermal terms, judges which minima off the path are so reached. But where such a minimum seemed deep enough to raise the barrier, and its way in lay within about 30 kJ/mol of that top, ωB97M-V at 25 °C settles it for all methods. Every method's barrier is along the path that is lowest by ωB97M-V, which needn't be its own lowest. Rates are Eyring's, with no tunnelling or recrossing. The continuum is that of pure water at 25 °C at every temperature, which is a rough stand-in for a hot or concentrated bath, and its own entropy is counted in the energy. Bringing molecules together costs a gas's entropy here, so a barrier from the separate reactants probably grows too fast with temperature, by roughly 15 kJ/mol in 100 K, and these rates give no reliable activation energy."}, "known_errors": "These calculations missed their check against measurements, in every method. On 31 measured rates of molecules in water, ωB97M-V's barriers are 13 kJ/mol (17%) off on average, which is over a hundredfold in rate. It orders 49 of 53 clearly different pairs of molecules' rates rightly, but its differences are about as far off as the measured ones are large. Against 19 etch rates of Si, Ge and their compounds, each taken as one site's barrier, it's 27 kJ/mol (30%) off, and orders only 16 of 21 clear pairs rightly, so it doesn't predict selectivities. Its 22 activation energies are 30 kJ/mol (51%) too low on average. No molecule tested an oxidation, fluoride's attack on Si, or any bond of Si or Ge but Si–O, and nothing tested HfO₂, ZrO₂, a low-k film or any III–V compound but AlN. In our own tests, three new searches in place of the one, with an earlier and less thorough way of following them up, moved 102 barriers by 4 kJ/mol (6%) on average, 13 of them by over 10, and by at most 26. Converging and vibrating the structures again in a triple-zeta basis on every atom moved 21 smaller cases' barriers by 1.2 kJ/mol (1.4%) on average, and by at most 4. The forces leave out the grid's response. Adding it, on a finer grid, moved 34 structures' free energies by 0.3 kJ/mol on average (0.4% of a typical barrier), and by at most 3.", "separate_reactants": {"about": "The zero of every level is the cluster alone at 1 mol/L, and the etchant together with its waters at 1 mol/L, each in the continuum. The etchant's waters are arranged as in a further search, for forms with fewer hydrogen bonds, whose softer vibrations lower the free energy. ", "cluster": {"centre": "Ge2", "centre's_charge": 1.27, "centre's_neighbours": [{"atoms": "Ge2–Sn5", "group": "SnH₃, which leaves", "length_ang": 2.63, "bond_order": 0.86, "charge": 0.58}, {"atoms": "Ge2–O1", "group": "OH", "length_ang": 1.817, "bond_order": 0.73, "charge": -0.89, "hydrogen_bonds_accepted": 0, "angle_from_the_leaving_atom": 115}, {"atoms": "Ge2–O3", "group": "OH", "length_ang": 1.804, "bond_order": 0.75, "charge": -0.89, "hydrogen_bonds_accepted": 0, "angle_from_the_leaving_atom": 118}, {"atoms": "Ge2–O4", "group": "OH", "length_ang": 1.81, "bond_order": 0.74, "charge": -0.89, "hydrogen_bonds_accepted": 0, "angle_from_the_leaving_atom": 117}], "highest_filled_eV": -9.668, "lowest_empty_eV": 0.619}, "etchant_with_its_waters": {"molecules": "HF₂⁻ + 3 H₂O", "highest_filled_eV": -11.33, "imaginary_modes_counted_as_real_per_cm": ["52i"]}}, "mechanism": "associative: the centre takes a new group, and the bond breaks afterwards", "lowest_path_found": [{"point": "the reactants' complex", "molecules": "GeSnH₆O₃ + HF₂⁻ + 3 H₂O", "free_energy_at_25_C_kJ_per_mol": {"ωB97M-V": 28.1, "PBE0-D3(BJ)": 23.9, "r²SCAN-D4": 18.8, "LC-ωPBE-D3(BJ)": 32.7, "ωB97M-V in C-PCM": 15.9}, "energy_without_thermal_terms_by_ωB97M-V_kJ_per_mol": -52.5, "centre": "Ge2", "centre's_charge": 1.24, "centre's_neighbours": [{"atoms": "Ge2–Sn5", "group": "SnH₃, which leaves", "length_ang": 2.617, "bond_order": 0.89, "charge": 0.59}, {"atoms": "Ge2–O1", "group": "OH", "length_ang": 1.8, "bond_order": 0.79, "charge": -0.9, "hydrogen_bonds_accepted": 0, "angle_from_the_leaving_atom": 113}, {"atoms": "Ge2–O3", "group": "OH", "length_ang": 1.806, "bond_order": 0.75, "charge": -0.92, "hydrogen_bonds_accepted": 0, "angle_from_the_leaving_atom": 117}, {"atoms": "Ge2–O4", "group": "OH", "length_ang": 1.82, "bond_order": 0.73, "charge": -0.87, "hydrogen_bonds_accepted": 1, "angle_from_the_leaving_atom": 110}]}, {"point": "saddle 1", "what": "Between the two ends of its descents, Ge2–F6 forms.", "unstable_mode_per_cm": "61i", "that_mode_mostly_changes": ["Ge2–F6"], "free_energy_at_25_C_kJ_per_mol": {"ωB97M-V": 49.1, "PBE0-D3(BJ)": 50.2, "r²SCAN-D4": 43.0, "LC-ωPBE-D3(BJ)": 53.8, "ωB97M-V in C-PCM": 40.1}, "energy_without_thermal_terms_by_ωB97M-V_kJ_per_mol": -25.1, "centre": "Ge2", "centre's_charge": 1.26, "centre's_neighbours": [{"atoms": "Ge2–Sn5", "group": "SnH₃, which leaves", "length_ang": 2.612, "bond_order": 0.87, "charge": 0.56}, {"atoms": "Ge2–O1", "group": "OH", "length_ang": 1.806, "bond_order": 0.75, "charge": -0.89, "hydrogen_bonds_accepted": 0, "angle_from_the_leaving_atom": 123}, {"atoms": "Ge2–O3", "group": "OH", "length_ang": 1.798, "bond_order": 0.77, "charge": -0.9, "hydrogen_bonds_accepted": 0, "angle_from_the_leaving_atom": 120}, {"atoms": "Ge2–O4", "group": "OH", "length_ang": 1.88, "bond_order": 0.59, "charge": -0.82, "hydrogen_bonds_accepted": 1, "angle_from_the_leaving_atom": 108}, {"atoms": "Ge2–F6", "group": "F", "length_ang": 2.467, "bond_order": 0.14, "charge": -0.68, "hydrogen_bonds_accepted": 2, "angle_from_the_leaving_atom": 79}]}, {"point": "intermediate 1", "what": "an adduct", "molecules": "GeSnH₆O₃F⁻ + HF + 3 H₂O", "free_energy_at_25_C_kJ_per_mol": {"ωB97M-V": 44.5, "PBE0-D3(BJ)": 45.6, "r²SCAN-D4": 36.3, "LC-ωPBE-D3(BJ)": 48.6, "ωB97M-V in C-PCM": 31.6}, "energy_without_thermal_terms_by_ωB97M-V_kJ_per_mol": -34.2, "centre": "Ge2", "centre's_charge": 1.29, "centre's_neighbours": [{"atoms": "Ge2–Sn5", "group": "SnH₃, which leaves", "length_ang": 2.617, "bond_order": 0.87, "charge": 0.5}, {"atoms": "Ge2–O1", "group": "OH", "length_ang": 1.841, "bond_order": 0.67, "charge": -0.85, "hydrogen_bonds_accepted": 1, "angle_from_the_leaving_atom": 121}, {"atoms": "Ge2–O3", "group": "OH", "length_ang": 1.819, "bond_order": 0.73, "charge": -0.89, "hydrogen_bonds_accepted": 0, "angle_from_the_leaving_atom": 125}, {"atoms": "Ge2–O4", "group": "OH", "length_ang": 1.954, "bond_order": 0.49, "charge": -0.79, "hydrogen_bonds_accepted": 2, "angle_from_the_leaving_atom": 98}, {"atoms": "Ge2–F6", "group": "F", "length_ang": 1.954, "bond_order": 0.41, "charge": -0.69, "hydrogen_bonds_accepted": 0, "angle_from_the_leaving_atom": 90}]}, {"point": "saddle 2", "what": "Between the two ends of its descents, Ge2–Sn5 breaks.", "unstable_mode_per_cm": "42i", "that_mode_mostly_changes": ["Ge2–Sn5"], "free_energy_at_25_C_kJ_per_mol": {"ωB97M-V": 119.6, "PBE0-D3(BJ)": 111.0, "r²SCAN-D4": 101.3, "LC-ωPBE-D3(BJ)": 138.4, "ωB97M-V in C-PCM": 95.8}, "energy_without_thermal_terms_by_ωB97M-V_kJ_per_mol": 40.5, "centre": "Ge2", "centre's_charge": 1.81, "centre's_neighbours": [{"atoms": "Ge2–Sn5", "group": "SnH₃, which leaves", "length_ang": 3.781, "bond_order": 0.08, "charge": -0.18}, {"atoms": "Ge2–O1", "group": "OH", "length_ang": 1.779, "bond_order": 0.76, "charge": -0.83, "hydrogen_bonds_accepted": 1, "angle_from_the_leaving_atom": 70}, {"atoms": "Ge2–O3", "group": "OH", "length_ang": 1.769, "bond_order": 0.8, "charge": -0.85, "hydrogen_bonds_accepted": 0, "angle_from_the_leaving_atom": 77}, {"atoms": "Ge2–O4", "group": "OH", "length_ang": 1.76, "bond_order": 0.8, "charge": -0.85, "hydrogen_bonds_accepted": 1, "angle_from_the_leaving_atom": 92}, {"atoms": "Ge2–F7", "group": "F", "length_ang": 1.761, "bond_order": 0.62, "charge": -0.58, "hydrogen_bonds_accepted": 0, "angle_from_the_leaving_atom": 167}]}, {"point": "intermediate 2", "what": "an intermediate with the bond broken and a new group on the centre", "molecules": "GeH₃O₃F + SnH₃⁻ + HF + 3 H₂O", "free_energy_at_25_C_kJ_per_mol": {"ωB97M-V": 108.9, "PBE0-D3(BJ)": 97.3, "r²SCAN-D4": 85.3, "LC-ωPBE-D3(BJ)": 126.7, "ωB97M-V in C-PCM": 90.5}, "energy_without_thermal_terms_by_ωB97M-V_kJ_per_mol": 29.4, "centre": "Ge2", "centre's_charge": 1.84, "centre's_neighbours": [{"atoms": "Ge2–Sn5", "group": "SnH₃, which leaves", "length_ang": 4.282, "bond_order": 0, "charge": -0.14}, {"atoms": "Ge2–O1", "group": "OH", "length_ang": 1.761, "bond_order": 0.81, "charge": -0.86, "hydrogen_bonds_accepted": 0, "angle_from_the_leaving_atom": 54}, {"atoms": "Ge2–O3", "group": "OH", "length_ang": 1.767, "bond_order": 0.78, "charge": -0.85, "hydrogen_bonds_accepted": 1, "angle_from_the_leaving_atom": 91}, {"atoms": "Ge2–O4", "group": "OH", "length_ang": 1.754, "bond_order": 0.83, "charge": -0.89, "hydrogen_bonds_accepted": 0, "angle_from_the_leaving_atom": 84}, {"atoms": "Ge2–F6", "group": "F", "length_ang": 1.763, "bond_order": 0.62, "charge": -0.58, "hydrogen_bonds_accepted": 0, "angle_from_the_leaving_atom": 155}]}, {"point": "saddle 3", "what": "Between the two ends of its descents, Ge2–F7 forms and H20 moves from F7 to O9.", "unstable_mode_per_cm": "167i", "that_mode_mostly_changes": ["Ge2–F7", "F7–H20", "O9–H20"], "free_energy_at_25_C_kJ_per_mol": {"ωB97M-V": 118.9, "PBE0-D3(BJ)": 116.9, "r²SCAN-D4": 97.6, "LC-ωPBE-D3(BJ)": 140.5, "ωB97M-V in C-PCM": 96.5}, "energy_without_thermal_terms_by_ωB97M-V_kJ_per_mol": 41.2, "centre": "Ge2", "centre's_charge": 1.81, "centre's_neighbours": [{"atoms": "Ge2–Sn5", "group": "SnH₃, which leaves", "length_ang": 4.54, "bond_order": 0, "charge": -0.17}, {"atoms": "Ge2–O1", "group": "OH", "length_ang": 1.758, "bond_order": 0.82, "charge": -0.88, "hydrogen_bonds_accepted": 0, "angle_from_the_leaving_atom": 140}, {"atoms": "Ge2–O3", "group": "OH", "length_ang": 1.774, "bond_order": 0.78, "charge": -0.86, "hydrogen_bonds_accepted": 0, "angle_from_the_leaving_atom": 75}, {"atoms": "Ge2–O4", "group": "OH", "length_ang": 1.779, "bond_order": 0.75, "charge": -0.84, "hydrogen_bonds_accepted": 1, "angle_from_the_leaving_atom": 46}, {"atoms": "Ge2–F6", "group": "F", "length_ang": 1.79, "bond_order": 0.57, "charge": -0.61, "hydrogen_bonds_accepted": 0, "angle_from_the_leaving_atom": 118}, {"atoms": "Ge2–F7", "group": "F", "length_ang": 2.394, "bond_order": 0.16, "charge": -0.59, "hydrogen_bonds_accepted": 1, "angle_from_the_leaving_atom": 63}], "other_changing_bonds": [{"atoms": "F7–H20", "length_ang": 1.159, "bond_order": 0.39}, {"atoms": "O9–H20", "length_ang": 1.19, "bond_order": 0.44}]}, {"point": "intermediate 3", "what": "an intermediate with the bond broken and a new group on the centre", "molecules": "GeH₃O₃F₂⁻ + SnH₃⁻ + H₃O⁺ + 2 H₂O", "free_energy_at_25_C_kJ_per_mol": {"ωB97M-V": 96.2, "PBE0-D3(BJ)": 93.1, "r²SCAN-D4": 71.3, "LC-ωPBE-D3(BJ)": 119.0, "ωB97M-V in C-PCM": 82.0}, "energy_without_thermal_terms_by_ωB97M-V_kJ_per_mol": 1.1, "centre": "Ge2", "centre's_charge": 1.8, "centre's_neighbours": [{"atoms": "Ge2–Sn5", "group": "SnH₃, which leaves", "length_ang": 5.193, "bond_order": 0, "charge": -0.18}, {"atoms": "Ge2–O1", "group": "OH", "length_ang": 1.821, "bond_order": 0.67, "charge": -0.83, "hydrogen_bonds_accepted": 1, "angle_from_the_leaving_atom": 101}, {"atoms": "Ge2–O3", "group": "OH", "length_ang": 1.793, "bond_order": 0.75, "charge": -0.88, "hydrogen_bonds_accepted": 0, "angle_from_the_leaving_atom": 122}, {"atoms": "Ge2–O4", "group": "OH", "length_ang": 1.797, "bond_order": 0.72, "charge": -0.85, "hydrogen_bonds_accepted": 1, "angle_from_the_leaving_atom": 42}, {"atoms": "Ge2–F6", "group": "F", "length_ang": 1.852, "bond_order": 0.49, "charge": -0.65, "hydrogen_bonds_accepted": 0, "angle_from_the_leaving_atom": 130}, {"atoms": "Ge2–F7", "group": "F", "length_ang": 1.865, "bond_order": 0.46, "charge": -0.61, "hydrogen_bonds_accepted": 1, "angle_from_the_leaving_atom": 51}]}, {"point": "saddle 4", "what": "Between the two ends of its descents, H20 moves from O9 to Sn5 and H22 moves from O8 to O9.", "unstable_mode_per_cm": "1305i", "that_mode_mostly_changes": ["O9–H20", "Sn5–H20"], "free_energy_at_25_C_kJ_per_mol": {"ωB97M-V": 105.6, "PBE0-D3(BJ)": 105.3, "r²SCAN-D4": 79.9, "LC-ωPBE-D3(BJ)": 119.9, "ωB97M-V in C-PCM": 86.8}, "energy_without_thermal_terms_by_ωB97M-V_kJ_per_mol": 24.4, "centre": "Ge2", "centre's_charge": 1.8, "centre's_neighbours": [{"atoms": "Ge2–Sn5", "group": "SnH₄, which leaves", "length_ang": 5.361, "bond_order": 0, "charge": 0.13}, {"atoms": "Ge2–O1", "group": "OH", "length_ang": 1.806, "bond_order": 0.7, "charge": -0.85, "hydrogen_bonds_accepted": 1, "angle_from_the_leaving_atom": 100}, {"atoms": "Ge2–O3", "group": "OH", "length_ang": 1.794, "bond_order": 0.74, "charge": -0.88, "hydrogen_bonds_accepted": 0, "angle_from_the_leaving_atom": 128}, {"atoms": "Ge2–O4", "group": "OH", "length_ang": 1.803, "bond_order": 0.7, "charge": -0.84, "hydrogen_bonds_accepted": 1, "angle_from_the_leaving_atom": 34}, {"atoms": "Ge2–F6", "group": "F", "length_ang": 1.85, "bond_order": 0.49, "charge": -0.65, "hydrogen_bonds_accepted": 0, "angle_from_the_leaving_atom": 120}, {"atoms": "Ge2–F7", "group": "F", "length_ang": 1.877, "bond_order": 0.45, "charge": -0.61, "hydrogen_bonds_accepted": 1, "angle_from_the_leaving_atom": 60}], "other_changing_bonds": [{"atoms": "Sn5–H20", "length_ang": 1.976, "bond_order": 0.59}, {"atoms": "O9–H20", "length_ang": 1.278, "bond_order": 0.35}]}, {"point": "the products' complex", "molecules": "GeH₃O₃F₂⁻ + SnH₄ + 3 H₂O", "free_energy_at_25_C_kJ_per_mol": {"ωB97M-V": 6.8, "PBE0-D3(BJ)": 25.4, "r²SCAN-D4": 4.1, "LC-ωPBE-D3(BJ)": 15.8, "ωB97M-V in C-PCM": -4.2}, "energy_without_thermal_terms_by_ωB97M-V_kJ_per_mol": -69.7, "centre": "Ge2", "centre's_charge": 1.8, "centre's_neighbours": [{"atoms": "Ge2–Sn5", "group": "SnH₄, which leaves", "length_ang": 4.425, "bond_order": 0, "charge": 0.63}, {"atoms": "Ge2–O1", "group": "OH", "length_ang": 1.802, "bond_order": 0.71, "charge": -0.84, "hydrogen_bonds_accepted": 1}, {"atoms": "Ge2–O3", "group": "OH", "length_ang": 1.796, "bond_order": 0.74, "charge": -0.88, "hydrogen_bonds_accepted": 0}, {"atoms": "Ge2–O4", "group": "OH", "length_ang": 1.806, "bond_order": 0.7, "charge": -0.84, "hydrogen_bonds_accepted": 1}, {"atoms": "Ge2–F6", "group": "F", "length_ang": 1.853, "bond_order": 0.49, "charge": -0.65, "hydrogen_bonds_accepted": 0}, {"atoms": "Ge2–F7", "group": "F", "length_ang": 1.867, "bond_order": 0.46, "charge": -0.62, "hydrogen_bonds_accepted": 1}]}], "barrier": {"at_25_C_kJ_per_mol": {"ωB97M-V": 119.6, "PBE0-D3(BJ)": 116.9, "r²SCAN-D4": 101.3, "LC-ωPBE-D3(BJ)": 140.5, "ωB97M-V in C-PCM": 96.5}, "range_over_the_methods_kJ_per_mol": 44.0, "that_range_as_percent_of_ωB97M-V's_barrier": 37, "by_ωB97M-V_it_runs": "from the separate reactants to saddle 2", "its_parts_by_ωB97M-V_kJ_per_mol": {"energy_in_a_vacuum": -98.2, "the_continuum": 138.6, "zero_point_energy": 11.7, "thermal_enthalpy": -9.2, "minus_T_times_entropy": 76.6}, "the_same_rise_by_the_structures'_B3LYP-D4_kJ_per_mol": 133.5}, "rates": [{"celsius": 25, "barrier_by_ωB97M-V_kJ_per_mol": 119.6, "log10_of_the_rate_per_second_with_1_mol_per_L_of_etchant": {"ωB97M-V": -8.2, "PBE0-D3(BJ)": -7.7, "r²SCAN-D4": -5.0, "LC-ωPBE-D3(BJ)": -11.8, "ωB97M-V in C-PCM": -4.1}, "log10_of_the_dilute_rate_constant_from_the_separate_reactants_by_ωB97M-V_L_per_mol_s": -8.2}, {"celsius": 80, "barrier_by_ωB97M-V_kJ_per_mol": 133.0, "log10_of_the_rate_per_second_with_1_mol_per_L_of_etchant": {"ωB97M-V": -6.8, "PBE0-D3(BJ)": -6.4, "r²SCAN-D4": -4.1, "LC-ωPBE-D3(BJ)": -9.9, "ωB97M-V in C-PCM": -3.4}}], "net_reaction": {"about": "That bond's reaction with the neutral reagent, between separate molecules in the continuum with no explicit water, each at 1 mol/L but for water, which is pure. Against eight measured equilibria, ωB97M-V's net reactions are 28 kJ/mol (109%) too favourable for the four in which HF replaces a borate's OH, and 6 (47%) off on average for the rest. Against the NBS tables (Wagman et al., J. Phys. Chem. Ref. Data 11, Suppl. 2, 1982), ωB97M-V in SMD hydrates a lone HF 14 kJ/mol (43%) too weakly, and a water 4 kJ/mol (16%) too strongly, which by itself makes the side with HF too high.", "smiles": "F + [OH][Ge]([OH])([OH])[SnH3] >> [OH][Ge]([OH])([OH])[F] + [SnH4]", "free_energy_at_25_C_kJ_per_mol": {"ωB97M-V": -19.3, "PBE0-D3(BJ)": -7.8, "r²SCAN-D4": -21.0, "LC-ωPBE-D3(BJ)": -19.7, "CCSD(T)": -11.5, "ωB97M-V in C-PCM": -28.1}, "energy_without_thermal_terms_by_ωB97M-V_kJ_per_mol": -8.1}, "other_saddles_or_held_points": {"about": "These are the structures' own B3LYP-D4 energies, with no thermal terms, above the reactants' complex. None is on the paths above.", "list": [{"between": ["intermediate 1", "an adduct"], "is_a_saddle": true, "energy_kJ_per_mol": 87.0, "changing_bonds_ang": ["Ge–F 2.31", "F–H 1.23", "O–H 1.13"]}, {"between": ["intermediate 3", "an adduct"], "is_a_saddle": true, "energy_kJ_per_mol": 123.7, "changing_bonds_ang": ["Ge–Sn 3.37"]}]}, "starts_in_the_search": 7764, "series": ["M(OH)₃–M′H₃, in which what changes is the elements M and M′", "Ge(OH)₃–SnH₃ with each etchant"], "structures_ang": {"the separate cluster": ["O -2.094 -0.642 -0.150", "Ge -0.361 -0.566 0.392", "O 0.138 -2.298 0.310", "O -0.402 -0.466 2.198", "Sn 1.116 1.217 -0.856", "H -2.398 0.211 -0.502", "H 0.283 -2.593 -0.602", "H -0.485 0.450 2.508", "H 2.706 1.077 -0.251", "H 0.452 2.754 -0.523", "H 1.045 0.856 -2.523"], "the reactants' complex": ["O -0.407 1.930 -1.878", "Ge 0.610 0.779 -0.939", "O 0.035 -0.830 -1.523", "O 0.117 0.882 0.809", "Sn 3.168 1.280 -1.168", "F -2.392 -2.187 1.179", "F -2.428 0.118 1.057", "O 0.217 -2.745 0.472", "O -3.019 1.252 -1.278", "O 1.576 -0.991 2.161", "H -1.367 1.741 -1.722", "H 0.156 -1.537 -0.839", "H -0.830 0.615 0.934", "H 3.546 2.634 -0.196", "H 3.511 1.600 -2.811", "H 4.016 -0.103 -0.633", "H -2.420 -1.131 1.122", "H 0.730 -2.224 1.133", "H -0.714 -2.646 0.760", "H -3.595 2.011 -1.097", "H -2.865 0.831 -0.396", "H 1.055 -0.248 1.764", "H 1.299 -1.030 3.088"], "saddle 1": ["O -0.733 -1.597 -1.816", "Ge -0.982 -0.813 -0.207", "O -0.409 -1.931 1.080", "O -2.795 -1.312 -0.204", "Sn -0.846 1.773 0.135", "F 1.384 -0.374 -0.749", "F -4.225 -0.718 -2.080", "O 2.970 0.247 1.164", "O 1.816 1.241 -2.762", "O 1.165 -0.682 2.968", "H 0.195 -1.423 -2.047", "H 0.167 -1.482 1.748", "H -3.237 -1.068 0.624", "H -0.670 2.499 -1.403", "H 0.481 2.143 1.141", "H -2.308 2.298 0.861", "H 2.373 0.034 0.387", "H -3.628 -0.953 -1.301", "H 3.015 1.215 1.190", "H 1.129 1.919 -2.676", "H 1.649 0.631 -1.995", "H 1.598 -1.327 3.548", "H 1.890 -0.321 2.394"], "intermediate 1": ["O -1.724 0.996 -0.959", "Ge -0.973 0.561 0.664", "O -2.143 -0.222 1.817", "O -0.611 -1.239 -0.003", "Sn 1.492 1.231 1.231", "F -1.601 2.296 1.309", "F -2.398 -2.592 -0.821", "O 0.801 -2.533 1.994", "O 0.276 1.199 -2.814", "O 1.455 -1.074 -1.852", "H -2.119 1.879 -0.876", "H -2.566 0.476 2.340", "H 0.110 -1.223 -0.678", "H 2.576 -0.069 0.946", "H 1.946 2.562 0.249", "H 1.596 1.697 2.878", "H -1.618 -1.988 -0.466", "H 0.264 -2.095 1.290", "H 1.608 -1.998 2.033", "H -0.474 1.177 -2.165", "H 0.774 2.001 -2.592", "H 1.132 -0.225 -2.244", "H 2.197 -0.819 -1.281"], "saddle 2": ["O -1.219 0.684 1.496", "Ge -0.184 1.817 0.597", "O 1.003 2.741 1.530", "O 0.315 1.325 -1.018", "Sn 1.939 -0.871 2.198", "F -0.289 -2.086 -2.634", "F -1.352 3.073 0.200", "O -1.646 -0.142 -2.311", "O 1.881 -0.754 -1.520", "O -3.178 -0.479 -0.119", "H -0.626 0.016 1.909", "H 1.620 2.141 1.989", "H -0.996 0.504 -1.944", "H 1.891 -2.289 3.285", "H 3.537 -0.336 2.797", "H 2.671 -1.823 0.854", "H 0.964 0.560 -1.086", "H -2.282 -0.291 -1.557", "H -0.913 -1.259 -2.496", "H 2.171 -1.193 -0.694", "H 1.205 -1.351 -1.904", "H -3.962 0.091 -0.095", "H -2.550 -0.076 0.523"], "intermediate 2": ["O 1.170 -2.147 -1.848", "Ge 1.086 -2.009 -0.094", "O -0.596 -1.917 0.441", "O 2.158 -0.852 0.673", "Sn 0.447 1.166 -2.896", "F 1.716 -3.571 0.426", "F -1.476 1.433 1.647", "O -0.856 -0.945 2.913", "O 1.178 1.620 0.855", "O -2.134 0.208 -0.262", "H 1.034 -1.266 -2.283", "H -1.590 -0.619 -0.176", "H 1.760 0.068 0.740", "H -1.267 1.459 -2.378", "H 0.295 2.369 -4.216", "H 1.038 2.422 -1.738", "H -1.049 -0.024 2.637", "H -0.003 -0.896 3.372", "H -0.664 -1.636 1.402", "H 1.119 1.957 -0.063", "H 0.252 1.614 1.175", "H -1.805 0.900 0.751", "H -1.811 0.665 -1.078"], "saddle 3": ["O -0.831 2.793 -0.690", "Ge -1.360 1.218 -1.265", "O -0.958 0.653 -2.898", "O -1.641 0.019 0.018", "Sn -0.360 -3.184 -0.786", "F -3.047 1.664 -1.666", "F 0.957 0.645 -1.086", "O -0.143 0.349 2.279", "O 1.786 -0.579 0.740", "O 0.846 2.798 1.439", "H -0.150 2.753 0.036", "H -0.031 0.357 -2.906", "H -1.398 -0.903 -0.260", "H -0.512 -4.903 -0.293", "H 1.235 -3.039 0.079", "H 0.466 -3.615 -2.318", "H -0.511 -0.015 3.098", "H -0.822 0.221 1.571", "H 1.776 2.643 1.213", "H 1.378 0.033 -0.196", "H 1.140 -0.343 1.469", "H 1.626 -1.536 0.538", "H 0.553 1.971 1.883"], "intermediate 3": ["O 1.812 1.516 0.796", "Ge 0.874 1.768 -0.744", "O 1.672 2.459 -2.193", "O -0.847 1.252 -0.766", "Sn -1.793 -2.681 -0.977", "F 0.356 3.445 -0.152", "F 1.458 0.085 -1.297", "O 0.844 -0.506 2.098", "O 1.518 -2.136 0.240", "O -1.590 0.099 1.649", "H 1.780 2.326 1.332", "H 1.553 3.422 -2.200", "H -0.979 0.380 -1.200", "H -2.775 -1.937 0.355", "H -3.281 -3.042 -1.919", "H -1.613 -1.073 -1.794", "H 1.284 0.314 1.681", "H -0.172 -0.326 1.979", "H -1.413 0.641 0.841", "H 0.742 -2.665 -0.042", "H 1.559 -1.404 -0.419", "H 1.085 -1.258 1.437", "H -2.073 -0.679 1.293"], "saddle 4": ["O 2.048 1.536 0.875", "Ge 1.134 1.852 -0.651", "O 1.919 2.717 -2.012", "O -0.541 1.205 -0.821", "Sn -1.925 -2.545 -0.876", "F 0.432 3.417 0.043", "F 1.839 0.255 -1.339", "O 0.805 -0.586 2.200", "O 1.158 -1.961 -0.028", "O -1.726 0.404 1.576", "H 1.960 2.303 1.464", "H 1.728 3.666 -1.947", "H -0.526 0.337 -1.258", "H -3.092 -1.873 0.266", "H -2.570 -4.176 -0.973", "H -2.616 -1.897 -2.355", "H 1.314 0.180 1.849", "H -0.134 -0.299 2.096", "H -1.366 0.759 0.730", "H -0.033 -2.219 -0.412", "H 1.456 -1.208 -0.599", "H 1.024 -1.529 0.877", "H -2.289 -0.339 1.296"], "the products' complex": ["O -0.043 1.736 0.547", "Ge -0.214 1.467 -1.226", "O -0.144 2.854 -2.366", "O -0.393 -0.219 -1.849", "Sn -2.415 -1.140 1.590", "F -2.053 1.669 -1.133", "F 1.639 1.269 -1.338", "O 1.820 0.400 2.159", "O 3.030 -0.772 -0.135", "O 0.783 -2.358 -0.568", "H -0.922 1.772 0.960", "H 0.776 3.014 -2.628", "H -1.337 -0.444 -1.891", "H -0.842 -1.715 1.947", "H -3.556 -2.019 2.520", "H -2.522 0.521 1.992", "H 1.142 0.879 1.634", "H 0.342 -1.600 -1.022", "H 0.325 -2.422 0.285", "H 2.333 -1.457 -0.256", "H 2.658 -0.006 -0.621", "H 2.338 -0.069 1.470", "H -2.746 -1.361 -0.073"]}, "run_times": ["search by a learned potential (OrbMol-v2) plus a model of solvation, 3 runs (11 to 23 atoms): 81 to 1,148 s each on 16 vCPUs (AMD EPYC, Intel Xeon).", "convergence of saddles, with the descents to their ends, by B3LYP-D4 in C-PCM water, in PySCF, 6 runs (23 atoms): 658 to 1,085 s each on 8 vCPUs (AMD EPYC, Intel Xeon).", "relaxation of the lowest candidates by B3LYP-D4 in C-PCM water, in PySCF, 6 runs (23 atoms): 41 to 717 s each on 8 vCPUs (AMD EPYC, Intel Xeon).", "vibrations by B3LYP-D4 in C-PCM water, in PySCF, 9 runs (23 atoms): 602 to 920 s each on 16 vCPUs (AMD EPYC, Intel Xeon).", "relaxation of the lowest candidates by B3LYP-D4 in C-PCM water, in PySCF, 5 runs (2 to 12 atoms): 12 to 164 s each on 4 vCPUs (AMD EPYC).", "vibrations by B3LYP-D4 in C-PCM water, in PySCF, 5 runs (2 to 12 atoms): 7 to 258 s each on 4 vCPUs (AMD EPYC).", "search by a learned potential (OrbMol-v2) plus a model of solvation, 3 runs (2 to 8 atoms): 11 to 182 s each on 4 vCPUs (AMD EPYC).", "def2-TZVPD single points in PySCF, in four functionals in SMD water, and in ωB97M-V also in C-PCM and a vacuum, 14 runs (2 to 23 atoms): 11 to 994 s each on 4 vCPUs (AMD EPYC, Intel Xeon)."]}